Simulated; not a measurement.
{"formula": "Cs6ZnF8", "space_group": "R-3", "property": "spin–orbit splittings at the band edges", "method": {"name": "r²SCAN with spin–orbit coupling", "program": "dft", "known_error": "In our tests on 11 semiconductors with no atom heavier than tellurium, r²SCAN's split-off energies were typically 5% under the measured ones (in Carrier and Wei, arXiv:cond-mat/0403409), while its gaps are usually too narrow, and its spin splittings have had only one test against measurement (Sakano et al., arXiv:1205.3005)."}, "notes": ["The bands, and so the gap, were made self-consistent with spin–orbit coupling, with no atom moved.", "The crystal has an inversion, which with time reversal keeps every level twofold, so no band's spins are split.", "Coordinates of k are in the reciprocal axes of the conventional cell.", "The remaining notes are on the crystal's structure and ground state.", "The gap of a halide in r²SCAN is typically 25 to 35% too narrow, by our tests."], "values": {"r²SCAN_gap_without_the_coupling_eV": 5.67, "r²SCAN_gap_with_the_coupling_eV": 5.67, "valence_top_at": "near k = (0.17, 0, 0.67)", "conduction_bottom_at": "Γ", "valence_spin_splitting_meV": 0, "valence_spin_splitting_coefficient_α_eV_Å": 0, "conduction_spin_splitting_meV": 0, "conduction_spin_splitting_coefficient_α_eV_Å": 0}, "structure": {"cell": {"a": 8.481, "c": 16.947}, "sites": [["Cs", "18f", 0.0258, 0.3992, 0.9131], ["Zn", "3a", 0, 0, 0], ["F", "6c", 0, 0, 0.3463], ["F", "18f", 0.0116, 0.2074, 0.0695]], "relaxed_in": "r²SCAN", "starting_structure": "a guess, made by putting other elements into a known structure and scaling its cell"}, "ground_state": {"method": "r²SCAN", "program": "dft", "energy_above_hull_meV_per_atom": 58, "magnetic_order": "none"}, "notes_on_the_results": {"notes": ["Without the coupling, neither edge is a threefold level that lies clear of the other bands, so no split-off energy is given."]}, "run_times": {"this_property": ["r²SCAN+SOC single point with band energies (15 atoms, 3×3×3 k-mesh, with a search for the band edges over many further k-points): 9 s on 16 vCPUs (Intel Xeon)."]}}